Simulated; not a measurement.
{"material": "amorphous SiO₂/largely crystalline HfO₂ with an oxide layer of 75% Li and 25% Al", "family": "dipole layers between amorphous silica and largely crystalline hafnia", "design": {"dopant": "Al", "codopant": "Li", "share": 75}, "added_cations_1e14_per_cm2": {"Al": 1.81, "Li": 5.44}, "method": "Learned potentials made this structure. NEP89 quenched the two films, and PET-MAD relaxed them, and then, with every mass set to 25 u, melted the middle of the stack at 5000 K, held it at 3200 K for 4.5 ps, cooled it to 1400 K in 9 ps and then to 100 K, and relaxed it. r²SCAN at 500 eV (PAW, Γ point, dipole correction) then relaxed it for up to 12 steps, towards 0.12 eV/Å. Atoms tagged 0 stayed where the potentials put them, and those tagged 2 moved as one body. The undoped stacks' and crystalline oxides' values were calculated beforehand in the DFT code, with the same PAW files. A threshold shift is the vacuum step of a blank, which is the same stack with a layer of HfO₂, less this stack's.", "check_against_measurements": "This method missed its check: for six elements, differences between mean shifts were 0.32 V off, where 0.25 was allowed and predicting no change gives 0.44. That supports a large change's direction, and not its size. The other quantities are unchecked. Measured with Al alone, in other stacks: +40 mV for each 10¹⁴/cm² (Suarez-Segovia et al., IEEE Electron Device Letters), and +0.12 V for 0.56 nm of its oxide (Zheng et al., IEEE Transactions on Electron Devices, 2022). No measured shift was compared for Li.", "limits": "There is no silicon channel, gate metal or fixed charge, and the layer was put at the interface by hand. The potentials have no explicit long-range electrostatics. PET-MAD's energies favour large dipoles more than r²SCAN's do, so it probably exaggerates differences between layers. The slab's free faces can set its gap. The melt's height is fixed by an assumed volume for each oxide, which the added thickness mostly repeats.", "note": "This is one small glass. Its step scatters from glass to glass by 0.6 to 1.2 V, depending on the layer, so only the mean of many is a prediction. A state's shares are as the DFT code divides it among the atoms, and another division would give other shares.", "zero_of_the_shifts": "The blank only adds HfO₂ to HfO₂, which should shift nothing, yet its vacuum step lies 0.26 ± 0.05 V from that of the stack with no layer, for an unknown cause. So the zero of these shifts is unsure by about that much, and those from the blank were mostly more negative than the measured ones.", "threshold_shift_of_all_cells_V": {"mean": -0.633, "standard_error": 0.081, "cells": 126, "mean_from_the_stack_with_no_layer": -0.372}, "r2SCAN": {"vacuum_step_hafnia_less_silica_eV": 0.354, "slab_gap_eV": 3.768, "highest_filled_state_shares": {"O": 0.95, "Si": 0.0, "Hf": 0.05, "Li": 0.0, "Al": 0.0}, "lowest_empty_state_shares": {"O": 0.69, "Si": 0.27, "Hf": 0.01, "Li": 0.04, "Al": 0.0}, "threshold_shift_V": -2.215, "largest_force_left_eV_per_angstrom": 0.108, "dopants": {"Al": {"effective_coordination_number": 3.94, "oxygen_bond_angstrom": 1.752, "share_of_its_oxygens_on_Si": 0.62, "share_of_its_oxygens_on_Hf": 0.38}, "Li": {"effective_coordination_number": 3.23, "oxygen_bond_angstrom": 1.95, "share_of_its_oxygens_on_Si": 0.72, "share_of_its_oxygens_on_Hf": 0.56}}, "Si_O_Si_bridges": 40, "oxygens_on_one_Si": 16, "O_O_bonds": 0}, "structure_from_the_learned_potentials": {"cell_angstrom": [10.5, 10.5, 28.0], "elements": "O O O O Si O Si O O O O O Si O O Si Si Si O Si Si O O O Si O Si O O Si O O O Si O O O O O Si Si O O Si O O O O O Si Si O O O O O O Si Si O Si O O O Si Si O O Si O O Si O Hf Hf O O O O O O O O O O O O Hf O O Hf Hf O O O Hf Hf O O Hf O Hf Hf O Hf Hf Hf Hf O O Hf O Hf O O O O O O O O O O Hf O O O O Hf Hf Hf Hf O O O O Hf O Hf O O Hf O O Li O O O O O O Li Li Li Al Al Li Li", "tags": "01001111001000010100011011110001001000001110110010001011111100011010110121211222221112211222122211121112112111222212111121112122211212222221211111111111111111", "positions_angstrom": [[7.958, 3.794, 7.808], [6.024, 8.389, 10.188], [5.118, 6.359, 5.508], [9.864, 5.05, 6.257], [2.956, 9.483, 9.816], [0.739, 3.056, 9.934], [10.288, 3.272, 11.296], [5.269, 7.821, 14.851], [9.252, 0.925, 7.959], [0.346, 1.408, 5.826], [4.188, 3.553, 11.62], [6.62, 9.999, 7.822], [1.799, 3.466, 8.77], [5.679, 4.941, 7.597], [5.818, 0.955, 5.649], [10.445, 6.385, 12.071], [1.825, 1.175, 6.504], [8.431, 10.246, 15.08], [1.164, 7.209, 6.715], [4.845, 2.131, 6.2], [5.746, 4.946, 5.964], [6.406, 3.291, 9.841], [4.149, 1.863, 13.698], [1.703, 10.051, 6.51], [1.293, 9.457, 14.325], [2.719, 5.727, 10.681], [6.344, 6.81, 10.56], [5.219, 5.675, 10.229], [5.318, 7.782, 7.838], [0.31, 5.913, 7.289], [3.46, 8.271, 6.163], [8.707, 2.978, 11.011], [8.858, 8.914, 8.988], [5.643, 9.071, 8.771], [3.13, 8.376, 11.011], [2.117, 8.838, 8.588], [7.311, 4.863, 5.499], [4.976, 3.59, 5.448], [1.847, 2.175, 7.792], [2.095, 8.552, 6.99], [9.049, 7.369, 9.476], [5.629, 5.989, 16.995], [7.518, 0.822, 9.998], [9.296, 1.217, 6.33], [6.714, 6.787, 12.131], [3.34, 3.688, 9.285], [4.357, 10.012, 9.089], [9.771, 6.56, 8.314], [7.668, 6.534, 9.677], [6.4, 3.652, 8.281], [5.002, 7.804, 6.238], [8.697, 2.614, 5.754], [9.889, 7.309, 10.849], [8.28, 0.032, 5.78], [2.535, 0.357, 10.495], [1.452, 0.43, 15.033], [10.466, 4.81, 11.697], [8.86, 0.059, 9.342], [5.07, 2.88, 12.858], [1.4, 6.936, 12.478], [6.719, 10.214, 6.185], [3.318, 1.574, 5.926], [5.481, 2.404, 7.71], [0.867, 9.765, 12.777], [7.278, 2.259, 10.777], [8.514, 4.124, 6.312], [6.314, 2.079, 12.069], [6.064, 8.851, 5.56], [3.936, 4.682, 10.499], [3.454, 7.738, 16.94], [1.253, 4.799, 8.021], [2.849, 6.935, 11.792], [6.302, 2.551, 20.729], [3.812, 9.432, 18.276], [7.767, 2.548, 22.121], [9.496, 6.623, 13.324], [7.254, 1.788, 17.932], [1.049, 6.051, 20.732], [1.05, 9.555, 20.728], [1.052, 2.554, 20.738], [9.025, 9.564, 20.531], [3.814, 7.805, 22.487], [4.656, 0.822, 18.756], [9.949, 2.739, 16.667], [8.468, 7.285, 17.125], [6.62, 4.296, 22.551], [3.777, 9.565, 20.532], [6.613, 7.61, 16.415], [2.7, 4.64, 17.86], [3.812, 4.303, 22.498], [5.19, 7.799, 21.022], [7.772, 6.048, 22.12], [5.015, 4.285, 18.904], [1.375, 7.804, 22.54], [9.028, 2.552, 20.539], [5.184, 0.801, 21.021], [5.747, 6.103, 13.767], [0.393, 8.396, 15.16], [4.678, 2.422, 16.597], [10.434, 0.804, 21.023], [7.425, 6.278, 14.886], [3.0, 1.723, 15.416], [10.456, 9.67, 18.054], [6.625, 7.799, 22.547], [1.07, 3.894, 16.814], [9.462, 6.988, 15.307], [7.772, 9.553, 22.117], [3.743, 2.74, 18.404], [6.043, 9.304, 17.322], [10.139, 0.902, 18.922], [2.522, 6.051, 22.117], [6.299, 9.55, 20.732], [2.52, 2.552, 22.126], [9.059, 4.303, 22.494], [0.01, 4.255, 18.863], [1.368, 0.801, 22.55], [3.994, 10.321, 16.205], [10.313, 7.805, 18.886], [8.036, 4.505, 18.207], [7.06, 0.564, 15.272], [9.059, 0.8, 22.496], [2.163, 2.12, 17.384], [4.028, 6.53, 12.77], [4.087, 6.086, 18.229], [6.616, 0.801, 22.546], [10.437, 5.667, 16.515], [3.81, 0.804, 22.494], [1.371, 4.305, 22.552], [10.437, 7.804, 21.019], [5.958, 0.787, 16.881], [9.388, 5.932, 18.402], [10.436, 4.3, 21.026], [1.878, 9.71, 18.048], [9.026, 6.054, 20.535], [9.064, 7.805, 22.488], [3.779, 6.049, 20.535], [2.521, 9.556, 22.116], [3.777, 2.556, 20.54], [5.184, 4.297, 21.026], [4.798, 7.804, 19.027], [6.301, 6.047, 20.735], [8.946, 2.646, 18.375], [9.41, 10.334, 16.401], [8.088, 8.663, 14.861], [10.349, 1.392, 15.442], [9.908, 0.222, 10.578], [0.309, 2.125, 12.275], [5.631, 4.129, 13.706], [1.916, 3.358, 15.123], [9.167, 0.383, 13.777], [2.808, 8.91, 14.107], [7.992, 7.769, 13.122], [3.991, 1.556, 9.781], [0.972, 1.146, 10.14], [3.845, 8.657, 15.467], [10.195, 0.479, 12.371], [6.371, 4.279, 17.53], [2.737, 10.01, 12.342]]}, "structure_after_r2SCAN": {"cell_angstrom": [10.5, 10.5, 28.0], "elements": "O O O O Si O Si O O O O O Si O O Si Si Si O Si Si O O O Si O Si O O Si O O O Si O O O O O Si Si O O Si O O O O O Si Si O O O O O O Si Si O Si O O O Si Si O O Si O O Si O Hf Hf O O O O O O O O O O O O Hf O O Hf Hf O O O Hf Hf O O Hf O Hf Hf O Hf Hf Hf Hf O O Hf O Hf O O O O O O O O O O Hf O O O O Hf Hf Hf Hf O O O O Hf O Hf O O Hf O O Li O O O O O O Li Li Li Al Al Li Li", "tags": "01001111001000010100011011110001001000001110110010001011111100011010110121211222221112211222122211121112112111222212111121112122211212222221211111111111111111", "positions_angstrom": [[7.958, 3.794, 7.808], [6.06, 8.407, 10.182], [5.118, 6.359, 5.508], [9.864, 5.05, 6.257], [2.968, 9.502, 9.811], [0.725, 3.128, 9.924], [10.307, 3.374, 11.303], [5.373, 8.273, 14.672], [9.252, 0.925, 7.959], [0.346, 1.408, 5.826], [4.261, 3.58, 11.572], [6.62, 9.999, 7.822], [1.799, 3.466, 8.77], [5.679, 4.941, 7.597], [5.818, 0.955, 5.649], [10.456, 6.508, 12.081], [1.825, 1.175, 6.504], [8.353, 10.618, 14.929], [1.164, 7.209, 6.715], [4.845, 2.131, 6.2], [5.746, 4.946, 5.964], [6.444, 3.323, 9.838], [4.191, 2.009, 13.621], [1.703, 10.051, 6.51], [1.263, 9.748, 14.331], [2.746, 5.771, 10.764], [6.361, 6.847, 10.656], [5.239, 5.729, 10.213], [5.318, 7.782, 7.838], [0.31, 5.913, 7.289], [3.46, 8.271, 6.163], [8.747, 3.025, 10.993], [8.858, 8.914, 8.988], [5.643, 9.071, 8.771], [3.116, 8.402, 11.03], [2.117, 8.838, 8.588], [7.311, 4.863, 5.499], [4.976, 3.59, 5.448], [1.847, 2.175, 7.792], [2.095, 8.552, 6.99], [9.093, 7.382, 9.498], [5.476, 6.212, 16.42], [7.542, 0.852, 10.004], [9.296, 1.217, 6.33], [6.583, 6.839, 12.236], [3.319, 3.738, 9.316], [4.357, 10.012, 9.089], [9.771, 6.56, 8.314], [7.739, 6.554, 9.841], [6.4, 3.652, 8.281], [5.002, 7.804, 6.238], [8.697, 2.614, 5.754], [10.082, 7.368, 10.758], [8.28, 0.032, 5.78], [2.515, 0.368, 10.511], [1.412, 0.771, 14.908], [10.421, 4.906, 11.761], [8.859, 0.064, 9.335], [5.178, 3.009, 12.856], [1.414, 6.982, 12.561], [6.719, 10.214, 6.185], [3.318, 1.574, 5.926], [5.481, 2.404, 7.71], [0.765, 9.851, 12.782], [7.322, 2.298, 10.769], [8.514, 4.124, 6.312], [6.384, 2.167, 12.078], [6.064, 8.851, 5.56], [3.96, 4.753, 10.498], [3.584, 8.14, 16.745], [1.253, 4.799, 8.021], [2.86, 6.983, 11.874], [6.42, 2.944, 20.467], [3.945, 9.817, 18.078], [7.885, 2.942, 21.859], [9.46, 6.939, 13.241], [7.286, 2.273, 17.672], [1.167, 6.444, 20.47], [1.168, 9.949, 20.466], [1.17, 2.947, 20.476], [9.143, 9.957, 20.269], [3.931, 8.198, 22.226], [4.715, 1.243, 18.521], [9.992, 3.155, 16.396], [8.398, 7.624, 17.033], [6.737, 4.69, 22.289], [3.894, 9.958, 20.27], [6.559, 8.016, 16.353], [2.726, 5.053, 17.648], [3.93, 4.696, 22.236], [5.307, 8.192, 20.76], [7.89, 6.441, 21.858], [5.1, 4.694, 18.62], [1.492, 8.197, 22.279], [9.146, 2.945, 20.277], [5.301, 1.194, 20.759], [5.659, 6.242, 14.022], [0.379, 8.798, 15.305], [4.664, 2.847, 16.377], [10.551, 1.197, 20.761], [7.459, 6.638, 14.809], [2.974, 2.065, 15.276], [10.58, 10.04, 17.756], [6.743, 8.192, 22.285], [1.104, 4.299, 16.57], [9.415, 7.366, 15.211], [7.89, 9.946, 21.856], [3.767, 3.162, 18.187], [6.091, 9.79, 17.124], [10.247, 1.273, 18.645], [2.64, 6.444, 21.856], [6.417, 9.944, 20.47], [2.638, 2.946, 21.864], [9.177, 4.696, 22.233], [0.092, 4.616, 18.608], [1.486, 1.194, 22.288], [4.028, 10.724, 16.011], [10.43, 8.195, 18.609], [8.106, 4.885, 17.992], [7.002, 0.979, 15.025], [9.177, 1.194, 22.234], [2.168, 2.536, 17.2], [3.984, 6.613, 12.92], [4.142, 6.433, 17.955], [6.734, 1.194, 22.285], [10.462, 6.054, 16.308], [3.928, 1.197, 22.232], [1.489, 4.698, 22.29], [10.555, 8.197, 20.757], [5.98, 1.263, 16.662], [9.456, 6.306, 18.202], [10.554, 4.694, 20.765], [2.011, 10.096, 17.818], [9.144, 6.447, 20.273], [9.182, 8.198, 22.226], [3.897, 6.442, 20.273], [2.639, 9.949, 21.854], [3.895, 2.949, 20.278], [5.302, 4.691, 20.764], [5.083, 8.107, 18.695], [6.418, 6.44, 20.474], [9.032, 3.016, 18.129], [9.341, 10.797, 16.221], [8.026, 9.022, 14.821], [10.302, 1.77, 15.229], [9.939, 0.266, 10.524], [0.395, 2.201, 12.212], [5.707, 4.269, 13.687], [1.993, 3.748, 14.899], [9.063, 0.658, 13.58], [2.76, 9.182, 14.038], [7.744, 7.937, 13.195], [3.82, 1.852, 10.442], [0.98, 1.216, 10.157], [3.937, 9.072, 15.277], [10.178, 0.591, 12.287], [6.452, 4.589, 17.246], [2.612, 9.952, 12.271]]}, "run_times": ["melt and quench of 2 cells with the learned potential PET-MAD, 64 runs (158 atoms): 1,994 to 8,509 s each on 4 vCPUs (AMD EPYC, Intel Xeon).", "r²SCAN relaxation, 126 runs (158 atoms): 89 to 1,089 s each on 16 vCPUs (AMD EPYC, Intel Xeon).", "HSE06 single point, 4 runs (158 atoms): 384 to 628 s each on 16 vCPUs (AMD EPYC, Intel Xeon)."]}